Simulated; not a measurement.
{"formula": "Y2WMnSi2C", "space_group": "Cm", "property": "plasma frequency and Fermi velocity", "method": {"name": "r²SCAN", "program": "The DFT code and BoltzTraP2 26.3.1", "known_error": "In our tests on 28 metals, its plasma frequencies missed the measured ones by 13% in the median and were mostly too high, most of all in the magnets Fe and FeSn, at 1.7 and 2.6 times the measured."}, "notes": ["BoltzTraP2 interpolated the bands from 264 irreducible k-points. The sums over the Fermi surface are at 300 K, without spin–orbit coupling. The plasma frequency is Drude's, unscreened. All electrons are taken to have one mean free path λ, which isn't calculated. Correlations that make electrons heavier are left out.", "These are the figures of the magnetic order that is given, and can change much with that order.", "The remaining notes are on the crystal's structure and ground state.", "r²SCAN can give a metal moments that are too large, or that the real one lacks, and can choose the wrong order."], "structure": {"cell": {"a": 10.824, "b": 3.843, "c": 7.037, "beta": 125.9}, "sites": [["Y", "2a", 0, 0, 0], ["Y", "2a", 0.1422, 0, 0.5889], ["W", "2a", 0.3661, 0, 0.2136], ["Mn", "2a", 0.7756, 0, 0.3741], ["Si", "2a", 0.4271, 0, 0.6169], ["Si", "2a", 0.705, 0, 0.9628], ["C", "2a", 0.5739, 0, 0.2957]], "relaxed_in": "r²SCAN", "starting_structure": "a calculated one from the Open Quantum Materials Database"}, "values": {"plasma_frequency_eV": 1.79, "rms_fermi_velocity_1e5_m_per_s": 2.17, "resistivity_times_mean_free_path_1e-16_ohm_m2": 35.8, "lowest_plasma_frequency_eV": 1.21, "highest_plasma_frequency_eV": 2.45, "resistivity_times_mean_free_path_along_best_axis_1e-16_ohm_m2": 19.8, "resistivity_times_mean_free_path_along_worst_axis_1e-16_ohm_m2": 72.4}, "ground_state": {"method": "r²SCAN", "program": "dft", "energy_above_hull_meV_per_atom": 27, "magnetic_order": "antiferromagnetic"}, "notes_on_the_results": {"notes": ["The plasma frequency is 2.45 eV along b, 1.44 at 16° from a and 1.21 at 16° from the normal to the ab plane, with a root mean square of 1.79. On their own k-mesh, these sums have 0.44 states per eV and atom at the Fermi level.", "The resistivity times λ is 19.8 × 10⁻¹⁶ Ω m² along b, 51.4 at 16° from a and 72.4 at 16° from the normal to the ab plane, with a harmonic mean of 35.8."]}, "run_times": {"this_property": ["r²SCAN single point with band energies, 3 runs (14 atoms, 450 k-points, spin-polarised): from 44 s (bands at 112 k-points) to 99 s (bands at 264 k-points) on 16 vCPUs, summing to 3.6 min.", "BoltzTraP2, band interpolation and Boltzmann transport, 2 runs (14 atoms, 8 bands): 5 s (112 irreducible k-points) and 5 s (264 irreducible k-points) on 4 vCPUs (AMD EPYC).", "Together these used 59 vCPU-minutes."]}}